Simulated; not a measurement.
{"property": "adsorption energy", "adsorbate": "O", "adsorbate_name": "oxygen atom", "adsorbate_formula": "O", "surface": "bare Al(111)", "series": ["Adsorption of single atoms on bare Al(111), changing the element", "Adsorption of OHx on bare Al(111), changing the number of H", "Adsorption of O on the close-packed faces of bare metals, changing the metal"], "definition": "The energy of the slab with one adsorbate, less those of the relaxed clean slab and the free adsorbate, so that a negative one means binding. It has no zero-point, thermal or spin–orbit term.", "method": "Plane-wave PAW DFT, with a dipole correction and Gaussian smearing of 0.2 eV, extrapolated to none. r²SCAN+rVV10 relaxed the slabs at a cutoff of 570 eV with a shifted 2×2 mesh, and their energies are single points with a Γ-centred 3×3 mesh. rev-vdW-DF2, vdW-DF2 and RPBE each relaxed the lowest structure and its references again, with no search of its own (so a looser form may be lower in it) and with the slab scaled to its own lattice, at 510 eV (570 for vdW-DF2). The free adsorbate is in a box, at Γ with 0.01 eV of smearing. The DFT code's cutoffs are the middle of a smooth edge, and its single points have its search for lower electronic states. The slab's runs have no spin, and that with the adsorbate was tested for a magnetic state.", "slab": "The slab was cut from the bulk crystal, with 4 atomic layers. The lowest 2 are held at the bulk's places. Its cell has 64 Al, and one adsorbate on one side, which is 0.91 per nm².", "search": "The learned potential PET-MAD with D3 and another learned potential proposed poses from 128 starts and 8 further moves. DFT took a few steps in 2 trials, and went on to relax 2. The search didn't look for reactions with the surface or for sites beneath it, which may lie lower. Starts were put in contact, so a barrier may lie between the gas and a structure here.", "known_errors": "Against 21 measured energies of atoms, CH₃, CO and NO on late transition metals, most at a higher coverage than ours, r²SCAN+rVV10 failed our check. It missed them by 0.55 eV on average (23% of their mean), always binding too strongly, and changes between like cases by 0.14 eV (38%). The other methods' errors in the energies were 20% in rev-vdW-DF2, 8% in vdW-DF2 and 8% in RPBE. For CO and NO alone r²SCAN+rVV10's error was 51%, and it put CO on another site on 4 of 5 metals where it is measured on top. Against the RPA on its own structures, on Cu, Ru, Mo and TiN, r²SCAN+rVV10 bound molecules more strongly by 0.42 eV on average (44%, in 38 cases), and atoms and radicals by 0.45 eV (12%, in 17). rev-vdW-DF2 did so by 21% and 13%. In 70 random cases, two searches that were at least as thorough as this one differed by over 0.05 eV in five (by up to 1.2 eV, or about 50%), and in a sixth only one of them found a minimum with the molecule whole. So a lower structure is missed in a few per cent or more. In 25 cases, 1.3 to 2 times the area moved the energy by 0.02 eV on average (1%), and 0.19 at most. On ten metallic faces two more held layers moved CO's and O's energies by 0.06 eV on average (2%), and by 0.13 at most.", "adsorption_energy_eV": {"r²SCAN+rVV10": -7.48, "rev-vdW-DF2": -7.63, "vdW-DF2": -7.43, "RPBE": -6.95}, "the_same_from_half_of_O2_eV": {"r²SCAN+rVV10": -4.65, "rev-vdW-DF2": -4.55, "vdW-DF2": -4.73, "RPBE": -4.04}, "in_r²SCAN+rVV10": {"geometry": {"about": "A bond here is a distance within 0.4 Å of the sum of two covalent radii, or 0.3 Å with H.", "binding": "It is bonded to 3 Al of the surface, in a hollow with no atom of the next layer beneath it.", "bonds_to_the_surface": {"adsorbate O to surface Al": {"ang": [1.84, 1.84, 1.84], "bond_index_ICOBI": [0.5, 0.5, 0.49]}}, "height_of_its_lowest_O_over_the_outermost_Al_ang": 0.78, "largest_move_in_the_slab_but_for_H_ang": {"Al": 0.1}, "shortest_distance_to_its_periodic_images_ang": 11.28}, "parts_of_the_energy_eV": {"straining_the_slab": 0.05, "joining_the_two_in_those_shapes": -7.53}, "rVV10's_term_within_the_whole_eV": -0.07, "bader_charges_e": {"warning": "Some basins in these runs were ill defined or lay off the nuclei, so these charges are less sure than usual.", "net_on_the_adsorbate's_atoms": -1.83, "at_its_closest_bonds_before_and_after": {"surface Al": [0.01, 0.71]}}, "work_function_clean_and_covered_eV": [4.17, 4.12], "moments_muB": {"free_adsorbate": 2.0, "clean_slab": 0.0, "slab_with_the_adsorbate": 0.0, "of_which_on_the_adsorbate_by_hirshfeld": 0.0}, "vibrations": {"about": "Harmonic and unscaled. The slab is fixed but for atoms bonded to the adsorbate (unless 6.5 or more times as heavy as their partner), so some modes are partly the slab's. The zero-point change is with all of it fixed. The adsorbed list has only modes with over 12% of their kinetic energy on the adsorbate. Modes against the surface are rough, and those under 100 cm⁻¹ aren't listed.", "adsorbed_per_cm": [552, 546, 540], "change_of_zero_point_energy_on_adsorption_eV": 0.08}, "other_relaxed_structures": [{"binding": "It is bonded to 3 Al of the surface, in a hollow with an atom of the next layer beneath it.", "closest_bonds": ["adsorbate O to surface Al, 1.84 Å", "adsorbate O to surface Al, 1.84 Å"], "energy_from_the_same_zero_eV": -7.05}], "structure": {"about": "In Å, from the slab's nearest atom, with z along the outward normal.", "cell_ang": [[11.281, 0.0, 0.0], [-5.641, 9.77, 0.0], [0.0, 0.0, 24.0]], "adsorbate": ["O 0.00 1.68 0.75"], "nearest_atoms_of_the_slab": ["Al 0.00 0.00 0.00", "Al 1.45 2.52 0.00", "Al -1.45 2.52 -0.01", "Al 2.86 0.03 -0.07", "Al -2.85 0.04 -0.11", "Al 0.00 4.97 -0.11", "Al 1.42 0.86 -2.36", "Al -1.42 0.88 -2.36", "Al -0.01 3.31 -2.36", "Al -1.40 -2.39 -0.02"]}}, "as_the_other_functionals_relaxed_it": {"rev-vdW-DF2": {"lattice_longer_by_percent": 1.3, "bond_from_its_O_to_Al_ang": 1.85}, "vdW-DF2": {"lattice_longer_by_percent": 2.6, "bond_from_its_O_to_Al_ang": 1.87}, "RPBE": {"lattice_longer_by_percent": 1.9, "bond_from_its_O_to_Al_ang": 1.87}}, "orbital_levels_from_the_vacuum_eV": {"about": "An empty level within 1.2 eV of the vacuum is left out.", "r²SCAN+rVV10": {"free_adsorbate": {"highest_filled": -7.89, "lowest_empty": -5.43}}}, "runs_below": "They are those on the slab with its adsorbate, and any that ran out of memory. The references' had like inputs, and are left out with their warnings. The first steps were stopped after six on purpose, which the DFT code can call a failure.", "run_times": ["relaxations with a learned potential, and not DFT (65 atoms): 5 s on one shared H100.", "search for poses with the learned potential PET-MAD-S 1.6.0 and D3 (65 atoms): 228 s on 16 vCPUs (Intel Xeon).", "r²SCAN+rVV10 first steps from several poses in the DFT code (65 atoms): 101 s on 8 vCPUs (AMD EPYC).", "r²SCAN+rVV10 forces at displaced structures, for vibrations, in the DFT code (65 atoms): 563 s on 8 vCPUs (AMD EPYC).", "r²SCAN+rVV10 single point, 2 runs (65 atoms): 36 to 307 s each on 8 vCPUs (AMD EPYC).", "rev-vdW-DF2 relaxation (65 atoms): 35 s on 8 vCPUs (AMD EPYC).", "rev-vdW-DF2 single point (65 atoms): 51 s on 8 vCPUs (Intel Xeon).", "vdW-DF2 relaxation (65 atoms): 39 s on 8 vCPUs (AMD EPYC).", "vdW-DF2 single point (65 atoms): 41 s on 8 vCPUs (AMD EPYC).", "RPBE relaxation (65 atoms): 34 s on 8 vCPUs (Intel Xeon).", "RPBE single point (65 atoms): 19 s on 8 vCPUs (AMD EPYC)."]}